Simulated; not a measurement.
{"formula": "CaNi3RhC", "space_group": "P6/mmm", "property": "plasma frequency and Fermi velocity", "method": {"name": "r²SCAN", "program": "The DFT code and BoltzTraP2 26.3.1", "known_error": "In our tests on 28 metals, its plasma frequencies missed the measured ones by 13% in the median and were mostly too high, most of all in the magnets Fe and FeSn, at 1.7 and 2.6 times the measured."}, "notes": ["BoltzTraP2 interpolated the bands from 420 irreducible k-points. The sums over the Fermi surface are at 300 K, without spin–orbit coupling. The plasma frequency is Drude's, unscreened. All electrons are taken to have one mean free path λ, which isn't calculated. Correlations that make electrons heavier are left out.", "These are the figures of the magnetic order that is given, and can change much with that order."], "caution": "The crystal's structure or ground state is in some doubt; see the notes after the results.", "values": {"plasma_frequency_eV": 2.26, "rms_fermi_velocity_1e5_m_per_s": 2.15, "resistivity_times_mean_free_path_1e-16_ohm_m2": 22.8, "lowest_plasma_frequency_eV": 1.94, "highest_plasma_frequency_eV": 2.79, "resistivity_times_mean_free_path_along_best_axis_1e-16_ohm_m2": 14.9, "resistivity_times_mean_free_path_along_worst_axis_1e-16_ohm_m2": 31.1}, "structure": {"cell": {"a": 5.04, "c": 6.873}, "sites": [["Ca", "1a", 0, 0, 0], ["Ca", "1b", 0, 0, 0.5], ["Ni", "6i", 0.5, 0, 0.3144], ["Rh", "2c", "1/3", "2/3", 0], ["C", "2d", "1/3", "2/3", 0.5]], "relaxed_in": "r²SCAN", "starting_structure": "a calculated one, made by putting other elements into a structure from the Materials Project or the Crystallography Open Database and relaxing it with the learned potential PET-OMat"}, "ground_state": {"method": "r²SCAN", "program": "dft", "energy_above_hull_meV_per_atom": 55, "magnetic_order": "antiferromagnetic", "kind_of_order_is_decided_in_this_method": false}, "notes_on_the_results": {"notes": ["The plasma frequency is 1.94 eV in the ab plane and 2.79 along c, with a root mean square of 2.26. On their own k-mesh, these sums have 0.53 states per eV and atom at the Fermi level.", "The resistivity times λ is 31.1 × 10⁻¹⁶ Ω m² in the ab plane and 14.9 along c, with a harmonic mean of 22.8.", "The remaining notes are on the crystal's structure and ground state.", "The magnetic order is undecided, since the lowest states are too close to rank with confidence. DFT often gives a metal weak moments that the real one lacks, so this one's may not be real.", "The ground state leaves out spin–orbit coupling, which is strong on Rh, and can change or remove the moments, and with them the order and any gap."]}, "run_times": {"this_property": ["r²SCAN single point with band energies, 11 runs (24 atoms, 400 k-points, spin-polarised): from 49 s (bands at 36 k-points) to 1.7 min (bands at 210 k-points) on 16 vCPUs (AMD EPYC), summing to 15 min.", "BoltzTraP2, band interpolation and Boltzmann transport, 4 runs (24 atoms): from 3 s (22 bands, 63 irreducible k-points) to 9 s (24 bands, 420 irreducible k-points) on 4 vCPUs (AMD EPYC), summing to 22 s.", "Together these used 3.9 vCPU-hours."]}}